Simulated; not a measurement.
{"formula": "Mg2Ti3O8", "space_group": "P6_3mc", "property": "point defect", "of": {"defect": "Mg on Ti's site"}, "method": {"name": "HSE06 supercell at one k-point, with the atoms held where r²SCAN left them after a search in PBEsol, and corrected for its size", "program": "VASP 6.6.1, with our DFT code for the band gap and the permittivities, and pydefect 0.10.1 for the correction", "known_error": "This sort of defect wasn't checked systematically, but donors' levels deeper than 0.1 eV were 0.3 eV from measured ones on average, and anion vacancies' 0.5 eV; it binds localised holes less deeply than our study in r²SCAN, by up to 2 eV in the widest gaps."}, "notes": ["Charges from +2 to −2 were calculated, in a supercell of 78 atoms whose images lie 10.2 Å apart. There, at one mean-value k-point, away from Γ, VASP relaxed 17 defect structures with PBEsol, and then, with r²SCAN, the best at each charge that the defect held. A relaxation stops, often at its first step in the second functional, once it is predicted to gain under 4 meV more in the first or 8 meV in the second, and that gain is counted. One that runs out of steps may have up to 50 meV left. The size correction (after Kumagai and Oba) uses a static permittivity of 8 to 83 by axis.", "Each charge's spin was chosen at a k-point that splits degenerate levels, and in PBEsol unless another came close there, so a higher one may be the true one. Only the nearest neighbours are listed, so longer bonds may be left out.", "In such a compound of Ti, HSE06's gap may be too wide as well as too narrow, and the levels' depths err with it.", "The remaining notes are on the crystal's structure and ground state.", "In a wide-gap oxide of Ti, V, Nb, Ta, Mo or W, the gap in r²SCAN is typically 0 to 15% below the measured edge of absorption, by our tests."], "caution": "Some of these results are doubtful; see the notes after them.", "structure": {"cell": {"a": 5.915, "c": 9.341}, "sites": [["Mg", "2b", "1/3", "2/3", 0], ["Mg", "2b", "1/3", "2/3", 0.3931], ["Ti", "6c", 0.1628, 0.8372, 0.6726], ["O", "2a", 0, 0, 0.0649], ["O", "2b", "1/3", "2/3", 0.7856], ["O", "6c", 0.1634, 0.8366, 0.2713], ["O", "6c", 0.4811, 0.5189, 0.5503]], "relaxed_in": "r²SCAN", "starting_structure": "a calculated one from the Materials Project"}, "values": {"host_band_gap_eV": 4.39, "stable_charges": null, "transition_levels": [{"charges": "+1/0", "above_valence_band_eV": null, "below_conduction_band_eV": null}, {"charges": "0/-1", "above_valence_band_eV": 1.2, "below_conduction_band_eV": 3.2}, {"charges": "-1/-2", "above_valence_band_eV": 1.5, "below_conduction_band_eV": 2.89}]}, "ground_state": {"method": "r²SCAN", "program": "our DFT code", "energy_above_hull_meV_per_atom": 48, "magnetic_order": "none"}, "notes_on_the_results": {"notes": ["VASP then ran HSE06 on five of the defect's structures and on the perfect cell, with the atoms held. Those are the states that were stable in r²SCAN or might become so, and the hybrid hasn't tested any other charge. The valence-band top is the perfect cell's highest level, moved by r²SCAN's step from its k-point to the true top, and the gap of 4.4 eV is HSE06's by our DFT code.", "The study in r²SCAN has these doubts. At a charge of +1, but for the move of the valence-band top to HSE06's, holes are bound hardly more deeply than in the perfect crystal, if at all, and may lie on the host. So that charge isn't counted. By this method a hole also traps itself in the perfect crystal, by 0.96 eV, so no more than the rest of its depth binds it to the defect. Whether a charge more positive than 0 is stable isn't known, since that turns on an energy that this method can't give. The hybrid ran only on its structures, so a level beside a charge of +1 isn't settled here either.", "As the Fermi level rises through the gap, the defect's charge seems to go from +1 to 0, then −1, then −2. (+1/0) isn't settled, and came out 0.38 eV above the valence-band top and 4.01 eV below the conduction-band bottom. (0/−1) lies 1.20 eV above the valence-band top and 3.20 eV below the conduction-band bottom. (−1/−2) lies 1.50 eV above the valence-band top and 2.89 eV below the conduction-band bottom.", "Counting from the valence-band top, the study from r²SCAN's energies, in the same gap, has (+1/0) at 0.14 eV; (0/−1) unsettled at 0.92 eV; (−1/−2) at 1.67 eV. That study's energy at a charge of −1 isn't plain r²SCAN's, whose self-interaction tends to spread a carrier. The trapped hole's energy is taken from its orbital, as calculated in the same structure without that carrier. Not all of that study's levels are settled.", "At a charge of −2, it has 6 O at 2.05 to 2.09 Å, where Ti had 6 O at 1.91 to 2.04 Å. At a charge of −1, with one unpaired electron and 78% of the atoms' spin on one O, it has 6 O at 2.04 to 2.09 Å, where Ti had 6 O at 1.91 to 2.04 Å. At a charge of 0, with two unpaired electrons and 78% of the atoms' spin on two O, it has 6 O at 2.01 to 2.10 Å, where Ti had 6 O at 1.91 to 2.04 Å. At a charge of +1, with one unpaired electron and 67% of the atoms' spin on one O, it has 6 O at 1.89 to 2.15 Å, where Ti had 6 O at 1.91 to 2.04 Å, and lies 0.4 Å off the site, and one O atom has moved 0.7 Å off its site, and two O have formed a bond of 1.50 Å.", "With self-interaction taken out, the study in r²SCAN traps a hole 1.67 eV from the valence-band top, at a charge of −1. Methods can differ by half an eV or more on such a carrier, even on one structure.", "The remaining notes are on the crystal's structure and ground state.", "Learned potentials relaxed some other structures of this formula and put them higher, and DFT didn't calculate them, so one may still be lower."]}, "run_times": {"this_property": ["Our DFT code, r²SCAN single point (26 atoms, 48 k-points): 7 s on 4 vCPUs (Intel Xeon 6975P-C).", "Our DFT code, HSE06 single point with band energies (26 atoms, 32 k-points, bands at 1 k-point): 62 s on 16 vCPUs (AMD EPYC).", "Our DFT code, r²SCAN single point with band energies (26 atoms, 75 k-points, bands at 4 k-points): 15 s on 4 vCPUs (Intel Xeon 6975P-C).", "Our DFT code, r²SCAN DFPT Γ-point phonons, permittivity and Born charges with their ground state (26 atoms, 48 k-points, further k-points of its own for the field's response): 72 s on 16 vCPUs (AMD EPYC).", "pydefect, finite-size charge corrections, 29 runs: 2 to 4 s each on 4 vCPUs, summing to 69 s.", "Its runs, timed or not, include those on the perfect crystal, and the semilocal search for the defect's structures."]}}